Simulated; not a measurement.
{"formula": "La2Ir3AuSi4", "space_group": "P-4m2", "property": "orbital make-up of the electronic states", "method": {"name": "r²SCAN, with Löwdin's projections of the states", "program": "our DFT code", "known_error": "In our tests on 61 crystals, our DFT code and VASP agreed within 0.05 eV on a centre and 1 point on a share nine times in ten, but another choice of orbitals often changes a share by 10 to 60% of itself, and typically moves a centre by 0.1 eV, or by 0.3 for an early metal's d and 0.7 for a metal's p."}, "notes": ["Our DFT code projects the states on free atoms' orbitals, made orthogonal by Löwdin's method, and our own script averages over energy, so counts and shares are approximate.", "A shell's centre is the mean energy of the middle 80% of its filled states, over all its element's atoms, and its marks are the means around their 10% and 90% points. Its count includes its share of the bonds, so a formally empty shell has one too.", "Energies are from the Fermi level, and states are counted down to −12 eV, or −17 for La 5d and Si 3p. A shell may have gaps between its marks, so its centre is a mean and needn't be a level. Weight in a distant band can pull a mark far out, and the centre too.", "Densities of states are of both spins, and are converged to about 5%, except beside narrow peaks and in dips. Those at the Fermi level are averaged over about 0.1 eV, so beside a steep edge they take in its tail.", "The rest of the states lies in shells that aren't named, such as most elements' outer s, or in no orbital, as between the atoms. Most metals' empty p shells aren't projected on, so their neighbours' counts and shares take in part of that weight.", "The d shell of La is wide enough to take in part of the neighbours' states, so its weight in the filled states and at the Fermi level can be too high.", "The f shell of La is empty in the free atom, so its count is mixed in from other states, and its weight in the filled states and at the Fermi level depends much on the projection.", "These states are calculated without spin–orbit coupling, which would split Au 5d and Ir 5d."], "structure": {"cell": {"a": 4.267, "c": 9.962}, "sites": [["La", "2g", 0, 0.5, 0.2598], ["Ir", "1a", 0, 0, 0], ["Ir", "2g", 0, 0.5, 0.6218], ["Au", "1b", 0.5, 0.5, 0], ["Si", "1c", 0.5, 0.5, 0.5], ["Si", "1d", 0, 0, 0.5], ["Si", "2g", 0, 0.5, 0.8627]], "relaxed_in": "r²SCAN", "starting_structure": "a calculated one from the Alexandria database"}, "values": {"filled_shells": {"La 5d": {"electrons_per_atom": 2.3, "centre_eV": -2.92, "lower_mark_eV": -8.2, "upper_mark_eV": -0.3}, "La 4f": {"electrons_per_atom": 0.2, "centre_eV": -2.13, "lower_mark_eV": -5.8, "upper_mark_eV": -0.2}, "Ir 5d": {"electrons_per_atom": 8.1, "centre_eV": -3.05, "lower_mark_eV": -5.5, "upper_mark_eV": -1.1}, "Au 5d": {"electrons_per_atom": 9.5, "centre_eV": -5.81, "lower_mark_eV": -7.2, "upper_mark_eV": -3.6}, "Si 3p": {"electrons_per_atom": 2.8, "centre_eV": -3.85, "lower_mark_eV": -7.6, "upper_mark_eV": -0.6}}, "states_at_the_fermi_level_per_eV_per_atom": 0.48, "mean_states_per_eV_per_atom_in_ranges_from_the_fermi_level": {"−1.5 to 0 eV": 0.58, "−0.3 to 0 eV": 0.63, "0 to 0.3 eV": 0.47, "0 to 1.5 eV": 0.39}, "shares_at_the_fermi_level_percent": {"Ir 5d": 30, "Si 3p": 29, "La 5d": 25, "Au 5d": 3, "La 4f": 3, "the rest": 10}, "states_at_the_fermi_level_per_eV_per_atom_of_its_element": {"La 5d": 0.6, "La 4f": 0.068, "Ir 5d": 0.49, "Au 5d": 0.15, "Si 3p": 0.35}}, "ground_state": {"method": "r²SCAN", "program": "our DFT code", "energy_above_hull_meV_per_atom": 71, "magnetic_order": "none"}, "notes_on_the_results": {"notes": ["Within 1.5 eV of the Fermi level the density of states, per eV and atom and averaged over about 0.1 eV, is highest (0.78) at −0.30 eV. It stays above half of that from −1.43 to +0.68 eV. Within 1.5 eV of the Fermi level it is lowest (0.27) at the upper end of that range."]}, "run_times": {"this_property": ["Our DFT code, r²SCAN single point with density of states (10 atoms, 256 k-points, 1,575-point k-mesh for the density of states): 26 s on 16 vCPUs (AMD EPYC)."]}}